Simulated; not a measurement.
{"property": "binding energies and charge levels of a defect pair", "host": "zinc-blende GaAs", "formula": "GaAs", "space_group": "F-43m", "defect": "Te on a site of As next to a vacancy of Ga", "symbol": "Te_As–v_Ga", "method": "The defects' values and the gaps are calculated by DFT, and not measured. The main ones are the hybrid HSE06's, with r²SCAN's beside them where those were obtained. The program is the DFT code (and for some runs version 0.2.0), a plane-wave PAW code, at 420 eV, with one mean-value k-point in each supercell. In every functional the cell is held at r²SCAN's lattice, and the host's sites and the distances between them are r²SCAN's. At each charge r²SCAN relaxed many starts in the small cell (sites, bonds made or broken, spins and random moves), and the best of those in the main cell. HSE06 then relaxed the best few at the charges that might be stable, with further starts where a carrier might settle on one atom. In the main cell the lowest states' energies add r²SCAN's change from that k-point to a 2×2×2 mesh. Charged cells have Kumagai and Oba's correction (Phys. Rev. B 89, 195205), by our own code, with the static permittivity. Band edges are the perfect crystal's in the same functional, a hybrid's from a coarse mesh plus r²SCAN's change to a fine one, and they aren't shifted to the measured gap. As a check of the size, r²SCAN's lowest structures were relaxed again in the large cell. There is no spin–orbit coupling, dispersion term or vibrational energy. Each run's spin is collinear and fixed. Open shells with no net spin were tried only on dangling bonds in a covalent crystal, or where some moments had turned over by themselves. Holes on separate anions were mostly tried only with parallel spins, so their net spin is undecided.", "known_error": "Against 60 measured levels of pairs, most of them in Si and none a deep one in an oxide, this method's HSE06 missed by 0.09 eV on average and by at most 0.42, so close levels or spins may be in the wrong order, and 14 of the 60 came out metastable or at or beyond a band's edge. Against 18 measured binding energies HSE06 missed by 0.21 eV on average and by at most 0.74, nearly always binding too strongly. Other functionals' values weren't checked against measurements. Levels in wide-gap oxides and nitrides are probably less sure, since they move with the share of exact exchange. The large cell moved about 95% of r²SCAN's levels and bindings by 0.09 eV or less, though it tends to move a layered host's further. Searching 61 defects again, with three times the random moves, found a lower state in HSE06 for 5 of them, by 0.2 to 0.5 eV, and at 7 of 183 stable charges.", "definitions": "The two parts are nearest neighbours of their kinds of site, and an interstitial lies beside its partner or on an atom beside it. A binding energy is the separate parts' energy less the pair's, so it's positive where they attract. At a fixed charge the parts share it in the cheapest way that their counted states allow, which may leave a hole (h⁺) or an electron (e⁻) to the crystal. At a given Fermi level each has its own stable charge, and electrons come and go at that level. A neutral defect is the lowest of its neutral state and its charged ones with their carriers given to the crystal, at the band's edge or self-trapped. Each charge has the lowest sites, shape and spin that were found for it, so a level may join states on unlike sites. Levels are thermodynamic. Stable charges, structures and unlabelled values are HSE06's. A level at or just beyond an edge is of a localised state, and may lie inside the real gap, above all where HSE06's is too narrow. Another functional's values are for the same charges, from its own valence band, and may lie outside its own gap. They're left out where no such state was obtained in it, or its lowest isn't counted. A state isn't counted if a carrier has over 30% of its weight spread on the far half of the atoms, so shallow, hydrogen-like levels are missing, and such a donor or acceptor shows as charged across the gap. Nor is one in which the host breaks down at an extreme charge, by joining its anions with more holes than the parts bring or by further atoms leaving their sites, though most that have a milder charge's shape do count, as do most pairs with v_O at +2. Such states weren't searched in full. A state's energy is its cell's less the perfect cell's, with its electrons exchanged at the valence band's top and no reservoir for its atoms. Its nearest atoms are in Å from its middle. An atom's moment is the spin in its share of the cell, which can be a neighbour's dangling bond's. A small v is a vacancy.", "notes_with_values_in_HSE06_unless_they_name_another_method": ["Some of these results are doubtful; see the notes after them."], "band_gap_eV": {"HSE06": 1.35, "r2SCAN": 0.96}, "binding_energies": {"at_fixed_charge": [{"reaction": "Te_As(+1) + v_Ga(-1) → Te_As–v_Ga(0)", "binding_eV": {"HSE06": 0.98}}, {"reaction": "Te_As(+1) + v_Ga(-2) → Te_As–v_Ga(-1)", "binding_eV": {"HSE06": 1.2, "r2SCAN": 1.2, "r2SCAN_in_the_large_cell": 1.18}}, {"reaction": "Te_As(+1) + v_Ga(-3) → Te_As–v_Ga(-2)", "binding_eV": {"HSE06": 1.43, "r2SCAN": 1.4, "r2SCAN_in_the_large_cell": 1.38}}], "by_fermi_level_in_HSE06": [{"fermi_level": "the valence band's top", "reaction": "Te_As(+1) + v_Ga(0) + e⁻ → Te_As–v_Ga(0)", "binding_eV": {"HSE06": 0.71}}, {"fermi_level": "mid-gap", "reaction": "Te_As(+1) + v_Ga(-2) + e⁻ → Te_As–v_Ga(-2)", "binding_eV": {"HSE06": 1.41}}, {"fermi_level": "the conduction band's bottom", "reaction": "Te_As(+1) + v_Ga(-3) → Te_As–v_Ga(-2)", "binding_eV": {"HSE06": 1.43}}], "between_neutral_defects_in_HSE06": {"binding_eV": {"HSE06": 2.06}, "with_their_carriers_in_the_crystal": ["Te_As(+1)"]}, "further_apart_in_r2SCAN": {"charge": -2, "about": "Some pairings beyond nearest neighbours, on the nearest pair's kinds of site, each relaxed once at its spin, with no search. A negative energy means that it's bound more strongly.", "pairings": [{"sites_apart_Å": 4.7, "energy_above_the_nearest_pair_eV": {"r2SCAN": 0.64}}]}}, "stable_charges_in_HSE06": [0, -1, -2], "charge_transition_levels": [{"transition": "(0/-1)", "above_valence_band_eV": {"HSE06": 0.24}, "below_conduction_band_in_HSE06_eV": 1.11}, {"transition": "(-1/-2)", "above_valence_band_eV": {"HSE06": 0.46, "r2SCAN": 0.34, "r2SCAN_in_the_large_cell": 0.36}, "below_conduction_band_in_HSE06_eV": 0.88}], "parts_alone": {"Te_As": {"stable_charges_in_HSE06": [1], "charge_transition_levels": []}, "v_Ga": {"stable_charges_in_HSE06": [0, -1, -2, -3], "charge_transition_levels": [{"transition": "(0/-1)", "above_valence_band_eV": {"HSE06": 0.27}, "below_conduction_band_in_HSE06_eV": 1.08}, {"transition": "(-1/-2)", "above_valence_band_eV": {"HSE06": 0.46, "r2SCAN": 0.35, "r2SCAN_in_the_large_cell": 0.33}, "below_conduction_band_in_HSE06_eV": 0.89}, {"transition": "(-2/-3)", "above_valence_band_eV": {"HSE06": 0.69, "r2SCAN": 0.54, "r2SCAN_in_the_large_cell": 0.55}, "below_conduction_band_in_HSE06_eV": 0.66}]}}, "states": [{"method": "HSE06, with r²SCAN's change to the finer mesh in its energy", "charge": 0, "stable_for_fermi_levels_eV": [0.0, 0.24], "net_spin_μB": 2, "structure": "One Te lies on a 4-fold site of As, with 3 Ga at 2.64 Å. A 4-fold site of Ga is empty, 2.18 Å from the Te. Its largest moments, in μB, are 0.36 on As, 0.36 on As and 0.36 on As.", "energy_eV": {"HSE06": 1659.562}, "of_which_Kumagai_Oba_correction_eV": 0, "nearest_atoms": ["Te -0.63 0.63 -0.63", "As 1.97 -1.97 -0.66", "As -0.66 -1.97 1.97", "As 1.97 0.66 1.97", "Ga -2.26 2.26 0.66", "Ga 0.66 2.26 -2.26", "Ga -2.26 -0.66 -2.26"], "next_state_found": {"method": "HSE06, with r²SCAN's change to the finer mesh in its energy", "higher_by_eV": {"HSE06": 0.13}, "net_spin_μB": 0, "structure": "One Te lies on a 4-fold site of As, with 3 Ga at 2.63 to 2.65 Å. A 4-fold site of Ga is empty, 2.17 Å from the Te."}}, {"method": "HSE06, with r²SCAN's change to the finer mesh in its energy", "charge": -1, "stable_for_fermi_levels_eV": [0.24, 0.46], "net_spin_μB": 1, "structure": "One Te lies on a 4-fold site of As, with 3 Ga at 2.63 to 2.65 Å. A 4-fold site of Ga is empty, 2.18 Å from the Te. Its largest moments, in μB, are 0.47 on As.", "energy_eV": {"HSE06": 1659.805}, "of_which_Kumagai_Oba_correction_eV": 0.12, "nearest_atoms": ["Te -0.62 0.64 -0.62", "As -0.62 -1.88 1.92", "As 1.93 -1.88 -0.62", "As 2.00 0.71 2.00", "Ga 0.67 2.24 -2.27", "Ga -2.27 2.24 0.67", "Ga -2.25 -0.69 -2.25"]}, {"method": "HSE06, with r²SCAN's change to the finer mesh in its energy", "charge": -2, "stable_for_fermi_levels_eV": [0.46, 1.35], "net_spin_μB": 0, "structure": "One Te lies on a 4-fold site of As, with 3 Ga at 2.63 Å. A 4-fold site of Ga is empty, 2.21 Å from the Te.", "energy_eV": {"HSE06": 1660.269}, "of_which_Kumagai_Oba_correction_eV": 0.396, "nearest_atoms": ["Te 0.64 -0.64 -0.64", "As -1.89 1.89 -0.61", "As -1.91 -0.62 1.90", "As 0.62 1.91 1.90", "Ga -0.69 -2.25 -2.24", "Ga 2.25 0.69 -2.24", "Ga 2.24 -2.24 0.69"]}], "search": {"charges_tried": [-4, -3, -2, -1, 0, 1, 2, 3, 4], "r2SCAN_relaxations_in_the_small_cell": 421, "r2SCAN_relaxations_in_the_main_cell": 78, "HSE06_relaxations": 9}, "host_crystal": {"lattice": "relaxed in r²SCAN", "primitive_cell_Å": ["2.8335 -2.8335 0.0000", "-2.8335 0.0000 -2.8333", "2.8335 2.8335 0.0000"], "atoms_Å": ["Ga 0.0000 0.0000 0.0000", "As 1.4167 -1.4167 -1.4167"], "static_permittivity_in_r2SCAN_xx_yy_zz": [13.6, 13.6, 13.6], "supercells": {"small": {"atoms": 64, "nearest_image_Å": 11.3}, "main": {"atoms": 216, "nearest_image_Å": 17.0, "matrix": [[3, 6, 3], [3, 0, 3], [3, 0, -3]], "k_point": [0.23, -0.23, -0.25]}, "large": {"atoms": 440, "nearest_image_Å": 23.7}}}, "notes_on_the_results": {"notes_with_values_in_HSE06_unless_they_name_another_method": ["v_Ga(0) has another spin within 0.1 eV, so its spin is undecided.", "In r²SCAN, at some Fermi levels, the atoms of v_Ga are lower as another defect of charge +1, which isn't counted. There: One As lies on a 4-fold site of Ga, with 3 As at 2.49 Å. A 4-fold site of As is empty, 2.30 Å from the As."]}, "run_times": ["search of many r²SCAN relaxations, four at a time, in the small cell, 14 runs (63 to 64 atoms): 933 to 2,074 s each on 16 vCPUs (AMD EPYC).", "r²SCAN relaxation, in the main cell: 72 s on 32 vCPUs (AMD EPYC).", "r²SCAN relaxation, in the main cell, 79 runs: 6 to 25 s each on one H100.", "HSE06 band edges, in the primitive cell (2 atoms): 15 s on 32 vCPUs (AMD EPYC).", "r²SCAN band edges, in the primitive cell, 2 runs (2 atoms): 6 to 25 s each on 32 vCPUs (AMD EPYC).", "HSE06 relaxation, in the main cell, 10 runs: 16 to 2,661 s each on one H100.", "r²SCAN single point, in the main cell on 2×2×2 k-points: 273 s on 32 vCPUs (AMD EPYC).", "r²SCAN single point, in the main cell on 2×2×2 k-points, 14 runs: 11 to 27 s each on one H100.", "r²SCAN single point, in the main cell, 5 runs: 5 to 8 s each on one H100.", "r²SCAN relaxation, in the large cell, 5 runs: 14 to 37 s each on one H100."]}